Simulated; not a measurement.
{"reaction": "Ta(NEtMe)5 + H2S → Ta(NEtMe)4(SH) + HNEtMe", "what": "Exchange of NEtMe in pentakis(ethylmethylamido)tantalum with H2S, in the gas", "ligands": {"NEtMe": "ethylmethylamido", "SH": "sulfanyl"}, "about": "Each species is calculated as one uncharged molecule in vacuum, in its lowest form found, whatever its form in a real solid, liquid or vapour. Molecules are chosen to fill series, and some have never been made.", "series": ["Exchange of X in TaX5 with H2S, in the gas", "Exchange of NEtMe in Ta(NEtMe)5 with a co-reactant, in the gas"], "method": {"program": "The DFT code, in Gaussian basis sets, with all electrons and scalar relativity (X2C).", "structures": "Shapes, conformers and spins were searched with the learned potential OrbMol-v2. The lowest few of each spin were then relaxed in PBE0-D3(BJ), which also gave the harmonic vibrations. That used x2c-TZVPPall on C and H, and the energies' basis on other atoms.", "energies": "Single points on those structures, each with a search for lower electronic states, in x2c-TZVPPall (quadruple zeta from K on) with added diffuse functions, and with no counterpoise correction. Open shells are unrestricted, and so is a singlet where that lowers it. Each species has the spin that is lowest in ωB97M-V, which is the main method. ωB97M(2) is a double hybrid.", "thermal_terms": "An ideal gas at 1 bar, of rigid rotors with PBE0-D3(BJ)'s unscaled harmonic vibrations. The entropy of modes under about 100 cm⁻¹ is damped by Grimme's formula. Only one conformer counts, so entropies and free energies of floppy molecules are rough. All the methods share these terms, and the spin–orbit shift.", "charges_and_bond_orders": "Intrinsic charges and spin populations come from the DFT code's own form of intrinsic atomic orbitals, and bond orders are Wiberg–Mayer indices in similar orbitals.", "spin_orbit_coupling": "Its shift is that of self-consistent two-component PBE0, in a triple-zeta basis with spin–orbit core potentials on heavy atoms. A light degenerate radical has its first-order lowering instead, and a free F, Cl or Br atom has its hydride's shift plus that lowering (an atom's from the DFT code's built-in PBE atom)."}, "check_against_measurements": "This reaction counts as unchecked, as the check had too few cases like it. On 30 measured exchange enthalpies (nearly all the mean, per ligand, of replacing all of a centre's halides, methyls or hydrides with HF or water), ωB97M-V is off by a mean of 5 kJ/mol (11%), and passes the marks that were set beforehand.", "check_of_the_search": "Of 139 random reactions that were searched again, with 2.5 times the effort and other random starts, 0 of 263 species and 2 of 32 saddles came out over 4 kJ/mol lower. The largest fall in a barrier was 41 kJ/mol (13%). The reaction enthalpies moved by a mean of 0.1 kJ/mol (0.04%). That leaves out 1 whose repeat hadn't ended.", "products_less_reactants": {"enthalpy_at_298_K_kJ_per_mol": {"ωB97M-V": -33.5, "PBE0-D3(BJ)": -46.1, "r²SCAN-D4": -40.4, "ωB97M(2)": -35.1}, "agreement": "The 4 values agree on its sign. They span 13 kJ/mol, or 37% of ωB97M-V's.", "its_parts_kJ_per_mol": {"ωB97M-V electronic energy": -43.7, "spin–orbit shift": 0.0, "PBE0-D3(BJ) zero-point energy": 12.3, "heating to 298 K": -2.1}, "PBE0-D3(BJ)_entropy_at_298_K_J_per_mol_K": 44, "ωB97M-V_Gibbs_energy_at_1_bar_kJ_per_mol": {"298 K": -47, "500 K": -56, "700 K": -64}, "D3(BJ)_dispersion's_part_of_PBE0's_value_kJ_per_mol": 15.6}, "barrier": {"path": "One step, in the reactant's spin, in which one molecule of the co-reactant binds to the centre, and passes a hydrogen to the leaving ligand's donor atom. No other mechanism was searched, and one may be faster. Any complex of the two reactants isn't calculated here. Where a Lewis acid meets a base such as NH3 or H2O, the barrier from their complex can be higher by 100 kJ/mol or more.", "search": "It's the lowest found in 48 tries with the learned potential OrbMol-v2, refined in PBE0-D3(BJ). Only the potential's own saddle, which lies close by, was followed downhill to both sides.", "check_against_measurements": "This kind of step is unchecked, as the check had no such case. A check on 9 measured activation energies (of β-hydride elimination from alkyls of B, Al and Ga, and of the decay of SiH4, Si2H6 and GeH4) missed its marks, as only 5 gave a saddle in PBE0. With ωB97M-V added for such saddles, 9 of the same cases give one, and ωB97M-V is off by a mean of 10 kJ/mol (6.3%), and most on Si2H6, whose saddle lies under its products. Its changes between like molecules are 83% off, and too few are clear for a verdict.", "from_the_separate_reactants_to_the_saddle_without_tunnelling": {"enthalpy_at_298_K_kJ_per_mol": {"ωB97M-V": 23.6, "PBE0-D3(BJ)": 13.3, "r²SCAN-D4": 10.4, "ωB97M(2)": 21.6}, "agreement": "The 4 values agree on its sign. They span 13 kJ/mol, or 56% of ωB97M-V's.", "its_parts_kJ_per_mol": {"ωB97M-V electronic energy": 23.9, "spin–orbit shift": 0.2, "PBE0-D3(BJ) zero-point energy": 4.4, "heating to 298 K": -5.0}, "PBE0-D3(BJ)_entropy_at_298_K_J_per_mol_K": -175, "ωB97M-V_Gibbs_energy_at_1_bar_kJ_per_mol": {"298 K": 76, "500 K": 110, "700 K": 144}, "D3(BJ)_dispersion's_part_of_PBE0's_value_kJ_per_mol": -27.0}, "saddle_in_PBE0-D3(BJ)": {"imaginary_wavenumber_cm⁻¹": 560, "breaking": [{"bond": "S–H", "length_Å": 1.503, "order": 0.65}, {"bond": "Ta–N", "length_Å": 2.17, "order": 0.57}], "forming": [{"bond": "N–H", "length_Å": 1.536, "order": 0.26}, {"bond": "Ta–S", "length_Å": 3.087, "order": 0.18}], "moving_hydrogen's_intrinsic_charge_e": 0.16, "centre's_intrinsic_charge_e": 1.54, "atoms_Å": "Ta 0.000 0.000 0.000; C 3.657 2.481 -0.965; C 2.836 1.201 -1.015; N 1.922 1.001 0.110; C 2.639 1.101 1.370; H 3.011 3.355 -0.866; H 4.224 2.585 -1.892; H 4.373 2.486 -0.142; H 3.522 0.343 -1.086; H 2.243 1.200 -1.928; H 3.540 0.470 1.349; H 2.014 0.758 2.191; H 2.972 2.120 1.594; C -0.272 -0.490 3.856; C -1.135 0.116 2.760; N -0.377 0.906 1.797; C -0.146 2.227 2.318; H 0.273 0.274 4.412; H 0.457 -1.177 3.424; H -0.886 -1.045 4.568; H -1.916 0.743 3.215; H -1.666 -0.685 2.242; H 0.200 2.193 3.359; H -1.063 2.838 2.312; H 0.614 2.759 1.750; C 0.754 -2.516 -2.949; C 1.328 -1.202 -2.442; N 0.311 -0.271 -1.986; C -0.309 0.412 -3.094; H 0.221 -3.030 -2.147; H 1.548 -3.174 -3.309; H 0.057 -2.358 -3.773; H 1.932 -0.736 -3.234; H 2.026 -1.411 -1.628; H -1.166 0.990 -2.757; H -0.653 -0.295 -3.859; H 0.387 1.107 -3.587; C 2.217 -3.521 0.358; C 1.733 -2.231 1.002; N 0.379 -1.834 0.640; C -0.606 -2.839 0.968; H 3.259 -3.698 0.635; H 2.158 -3.472 -0.729; H 1.640 -4.384 0.690; H 1.799 -2.338 2.095; H 2.413 -1.421 0.734; H -0.492 -3.743 0.360; H -1.610 -2.453 0.804; H -0.524 -3.137 2.023; C -3.692 1.667 -0.782; C -3.024 0.754 0.235; N -1.988 -0.104 -0.311; C -2.544 -1.041 -1.268; H -4.249 1.111 -1.538; H -4.399 2.329 -0.278; H -2.945 2.283 -1.286; H -3.795 0.129 0.714; H -2.576 1.366 1.015; H -2.965 -0.547 -2.151; H -3.355 -1.618 -0.802; H -1.786 -1.741 -1.613; S -0.079 2.916 -1.009; H 0.998 2.166 -0.277; H -0.586 3.482 0.092"}}, "rates": {"method": "Transition-state theory for this one path, with no tunnelling or recrossing, for a free precursor molecule in 100 Pa of the co-reactant. It's capped where the step or its reverse would outrun the collisions of hard spheres 5 Å across. Where the two bind by over about 90 kJ/mol, most of the precursor can be held as their complex, and reacts more slowly than this. It's the forward rate alone, in the high-pressure limit, so a small molecule at a reactor's pressure can be far slower, and a surface far faster. The rates aren't checked against measurements, and an error of 10 kJ/mol changes one 8-fold at 300 °C. The methods share their entropies, whose error can be tenfold too, and isn't in the spread.", "200 °C": {"log10_of_the_rate_per_s": {"ωB97M-V": -1.7, "PBE0-D3(BJ)": -0.6, "r²SCAN-D4": -0.2, "ωB97M(2)": -1.5}, "spread_across_methods_in_powers_of_ten": 1.5, "in_ωB97M-V": {"set_by": "the saddle", "ΔH_kJ_per_mol": 24, "log10_of_the_prefactor_of_exp(−ΔH/RT)_per_s": 1.0}}, "300 °C": {"log10_of_the_rate_per_s": {"ωB97M-V": -1.1, "PBE0-D3(BJ)": -0.2, "r²SCAN-D4": 0.1, "ωB97M(2)": -0.9}, "spread_across_methods_in_powers_of_ten": 1.2, "in_ωB97M-V": {"set_by": "the saddle", "ΔH_kJ_per_mol": 25, "log10_of_the_prefactor_of_exp(−ΔH/RT)_per_s": 1.2}}, "400 °C": {"log10_of_the_rate_per_s": {"ωB97M-V": -0.7, "PBE0-D3(BJ)": 0.1, "r²SCAN-D4": 0.3, "ωB97M(2)": -0.5}, "spread_across_methods_in_powers_of_ten": 1.0, "in_ωB97M-V": {"set_by": "the saddle", "ΔH_kJ_per_mol": 26, "log10_of_the_prefactor_of_exp(−ΔH/RT)_per_s": 1.3}}}, "species": [{"species": "Ta(NEtMe)5", "name": "pentakis(ethylmethylamido)tantalum", "formula": "C15H40N5Ta", "spin": "singlet", "starts_relaxed": {"by the learned potential": 60, "by DFT, until clearly higher": 2}, "in_PBE0-D3(BJ)": {"bonds_to_the_centre": [{"ligand": "NEtMe", "count": 4, "distances_Å": {"Ta–N": 2.04}, "bond_order": 0.92, "relaxed_force_constant_N_per_m": 271, "ligand's_intrinsic_charge_e": -0.31}, {"ligand": "NEtMe", "count": 1, "distances_Å": {"Ta–N": 1.977}, "bond_order": 1.01, "relaxed_force_constant_N_per_m": 355, "ligand's_intrinsic_charge_e": -0.25}], "angles_degrees": {"N–Ta–N": [86, 103, 104, 107, 146, 153]}, "centre's_charge_e": {"intrinsic": 1.52, "Bader": 2.68}, "dipole_moment_D": 0.83, "highest_filled_level_eV": -5.45, "orbital_gap_eV": 5.16, "zero_point_energy_kJ_per_mol": 1453.5, "entropy_at_298_K_J_per_mol_K": 787, "strongest_harmonic_infrared_bands_[cm⁻¹,km/mol]": [[1022, 457], [2963, 196], [2976, 413], [2999, 264], [3113, 177]], "atoms_Å": "Ta 0.000 0.000 0.000; C 2.064 3.113 -1.137; C 2.464 1.647 -1.044; N 1.814 0.933 0.040; C 2.551 1.132 1.272; H 0.997 3.201 -1.354; H 2.614 3.618 -1.934; H 2.265 3.648 -0.206; H 3.553 1.579 -0.918; H 2.224 1.162 -1.988; H 3.550 0.681 1.194; H 2.036 0.672 2.115; H 2.697 2.192 1.515; C -0.332 -0.128 3.898; C -1.186 0.359 2.737; N -0.415 1.026 1.703; C -0.196 2.415 2.003; H 0.225 0.693 4.355; H 0.387 -0.872 3.550; H -0.951 -0.585 4.674; H -1.967 1.034 3.119; H -1.719 -0.493 2.303; H 0.312 2.560 2.967; H -1.144 2.972 2.057; H 0.416 2.881 1.232; C 0.699 -2.359 -3.049; C 1.286 -1.064 -2.506; N 0.276 -0.147 -2.008; C -0.286 0.656 -3.059; H 0.180 -2.899 -2.255; H 1.481 -3.007 -3.451; H -0.017 -2.164 -3.851; H 1.881 -0.578 -3.294; H 1.992 -1.296 -1.703; H -1.071 1.303 -2.668; H -0.724 0.047 -3.862; H 0.474 1.301 -3.528; C 2.083 -3.550 0.394; C 1.544 -2.343 1.146; N 0.271 -1.846 0.654; C -0.816 -2.783 0.831; H 3.057 -3.834 0.797; H 2.203 -3.328 -0.667; H 1.425 -4.415 0.487; H 1.440 -2.602 2.211; H 2.275 -1.535 1.092; H -0.686 -3.690 0.230; H -1.763 -2.329 0.544; H -0.895 -3.090 1.884; C -2.946 2.452 -0.814; C -2.907 1.204 0.056; N -1.987 0.188 -0.421; C -2.626 -0.626 -1.435; H -3.202 2.218 -1.850; H -3.687 3.164 -0.442; H -1.971 2.946 -0.810; H -3.917 0.775 0.113; H -2.629 1.493 1.067; H -3.023 -0.035 -2.271; H -3.474 -1.176 -1.002; H -1.929 -1.352 -1.851"}}, {"species": "H2S", "name": "hydrogen sulfide", "formula": "H2S", "smiles": "S", "spin": "singlet"}, {"species": "Ta(NEtMe)4(SH)", "name": "tetrakis(ethylmethylamido)(sulfanyl)tantalum", "formula": "C12H33N4STa", "spin": "singlet", "starts_relaxed": {"by the learned potential": 60, "by DFT, until clearly higher": 3}, "in_PBE0-D3(BJ)": {"bonds_to_the_centre": [{"ligand": "NEtMe", "count": 2, "distances_Å": {"Ta–N": 2.044}, "bond_order": 0.87, "relaxed_force_constant_N_per_m": 268, "ligand's_intrinsic_charge_e": -0.32}, {"ligand": "NEtMe", "count": 2, "distances_Å": {"Ta–N": 1.98}, "bond_order": 1.0, "relaxed_force_constant_N_per_m": 329, "ligand's_intrinsic_charge_e": -0.24}, {"ligand": "SH", "count": 1, "distances_Å": {"Ta–S": 2.445}, "bond_order": 0.89, "relaxed_force_constant_N_per_m": 164, "ligand's_intrinsic_charge_e": -0.34}], "angles_degrees": {"N–Ta–N": [92, 93, 97, 115, 167], "N–Ta–S": [81, 86, 118, 127]}, "centre's_charge_e": {"intrinsic": 1.42, "Bader": 2.6}, "dipole_moment_D": 3.17, "highest_filled_level_eV": -5.63, "orbital_gap_eV": 5.0, "zero_point_energy_kJ_per_mol": 1187.8, "entropy_at_298_K_J_per_mol_K": 728, "strongest_harmonic_infrared_bands_[cm⁻¹,km/mol]": [[1023, 253], [2965, 137], [2979, 403], [3021, 108], [3126, 146]], "atoms_Å": "Ta 0.000 0.000 0.000; C -1.732 2.140 2.858; C -0.533 1.243 2.591; N 0.176 1.526 1.349; C 0.850 2.797 1.426; H -2.214 1.857 3.796; H -2.466 2.053 2.057; H -1.440 3.188 2.939; H 0.171 1.329 3.433; H -0.867 0.201 2.592; H 1.584 2.903 0.629; H 1.381 2.898 2.383; H 0.160 3.647 1.350; C -0.915 -0.680 -3.808; C -0.950 -1.529 -2.544; N 0.114 -1.263 -1.592; C 1.385 -1.738 -2.087; H 0.000 -0.837 -4.382; H -0.980 0.382 -3.563; H -1.756 -0.935 -4.456; H -0.905 -2.591 -2.831; H -1.906 -1.374 -2.043; H 1.737 -1.183 -2.968; H 2.157 -1.641 -1.323; H 1.316 -2.794 -2.382; C -2.549 1.929 -0.942; C -3.027 0.646 -0.298; N -1.962 -0.234 0.131; C -2.480 -1.461 0.688; H -1.931 2.513 -0.259; H -3.405 2.538 -1.237; H -1.955 1.730 -1.836; H -3.670 0.101 -1.007; H -3.671 0.880 0.563; H -3.083 -2.014 -0.045; H -3.119 -1.259 1.559; H -1.674 -2.119 1.018; C 3.482 -0.766 1.413; C 2.105 -0.819 2.055; N 1.058 -1.239 1.129; C 1.009 -2.683 1.019; H 3.771 -1.731 0.992; H 3.492 -0.026 0.610; H 4.238 -0.486 2.149; H 1.856 0.168 2.440; H 2.117 -1.511 2.907; H 0.307 -2.989 0.246; H 1.988 -3.106 0.763; H 0.701 -3.131 1.972; S 1.196 1.613 -1.394; H 1.349 0.879 -2.504"}}, {"species": "HNEtMe", "name": "ethylmethylamine", "formula": "C3H9N", "smiles": "CCNC", "spin": "singlet"}], "run_times": ["search over shapes, conformers and spins, with the learned potential OrbMol-v2, 4 runs (3 to 61 atoms): 16 to 1,913 s each on 4 vCPUs (AMD EPYC).", "PBE0-D3(BJ) relaxations and vibrations, in the DFT code, 2 runs (51 to 61 atoms): 1,493 to 2,107 s each on 32 vCPUs (AMD EPYC).", "single points in four functionals, with PBE0's charges and bond orders, in the DFT code, 3 runs (51 to 64 atoms): 389 to 699 s each on 32 vCPUs (AMD EPYC).", "PBE0-D3(BJ) relaxations and vibrations, in the DFT code, 2 runs (3 to 13 atoms): 8 to 25 s each on 4 vCPUs (AMD EPYC).", "single points in four functionals, with PBE0's charges and bond orders, in the DFT code, 2 runs (3 to 13 atoms): 10 to 39 s each on 4 vCPUs (AMD EPYC).", "PBE0 single points without and with spin–orbit coupling, in the DFT code, 2 runs (61 to 64 atoms): 55 to 61 s each on 32 vCPUs (AMD EPYC).", "PBE0 single points without and with spin–orbit coupling, in the DFT code, 2 runs (3 to 13 atoms): 3 to 6 s each on 4 vCPUs (AMD EPYC).", "PBE0 single points without and with spin–orbit coupling, in the DFT code (51 atoms): 83 s on 16 vCPUs (AMD EPYC).", "search for the saddle point, with the learned potential OrbMol-v2 (64 atoms): 5,132 s on 4 vCPUs (AMD EPYC).", "PBE0-D3(BJ) saddle search and vibrations, in the DFT code (64 atoms): 731 s on 32 vCPUs (AMD EPYC)."]}